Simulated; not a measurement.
{"material": "Pm-3m MgAu(100) on P2₁3 CoSi(100)", "family": "joints between two conductors", "design": {"substrate": "CoSi", "film": "MgAu", "fit": 1}, "method": "One abrupt interface between two stoichiometric slabs in vacuum, at 0 K, with the film strained to the substrate. Indices are on the axes of each space group's standard setting. Each crystal was relaxed beforehand in r²SCAN+rVV10 in VASP. The learned potential PET-MAD ranked its faces and endings, and with D3 chose the arrangement, and but for magnetic metals and some other magnets set the film's thinning and inner displacements and each slab's far face, which DFT holds as they are. r²SCAN+rVV10 in our DFT code (PAW, 480 eV, dipole correction) relaxed up to 6 Å on each side of the interface, and the same atoms of each slab alone, for up to three pairs of endings. The values are those of the pair with the highest work of separation less the cost of its two cuts, which is the potential's less what the bare slabs gain in DFT.", "check_against_measurements": {"summary": "The works were compared with published values for 30 pairs. The 6 pairs of solid elements, whose values rest on estimated surface energies, were 0.27 J/m² off (root mean square), but the 24 of a metal on a carbide, nitride or boride, mostly measured as liquid drops and then raised by 28% (the median by which the solid metals' calculated surface energies exceed their liquids' measured surface tensions), were 1.3 J/m² too high on average, and their differences hardly beat predicting none (1.15 against 1.26 J/m²). The work functions of 41 faces, nearly all of elements, were 0.31 eV off, and 0.11 eV too low on average. Works between other compounds, and the distance, are unchecked. About a fifth of the library was added after this comparison: most of its magnets, ordered alloys and semimetals, every crystal of over 24 atoms, and those with Pr, Nd or a noble gas.", "properties": {"work of separation": {"bar": "missed, with an error in a change of 1.18 J/m², against a bar of 0.45 and 1.44 for predicting no change", "least_change_taken_as_resolved": "1.45 J/m²"}, "contact potential": {"bar": "missed, with an error in a change of 0.41 eV, against a bar of 0.30 and 0.82 for predicting no change", "least_change_taken_as_resolved": "0.45 eV"}}}, "warnings": ["Nothing tests how far the two crystals would react in time, or whether this interface could be grown. Other faces, endings or oxygen contents can give very different values."], "substrate": {"formula": "CoSi", "space_group": "P2_13", "lattice_lengths_A": [4.376, 4.376, 4.376], "face": "(100)", "cells_in_the_ending": 1, "outer_planes_before_relaxing": "CoSi, CoSi at 0.9 Å, CoSi at 2.2 Å", "on_the_relaxed_bare_face": "each element's outermost atom lies at a depth of 0.0 Å for Si and 0.0 Å for Co", "bare_work_function_eV": 4.6}, "film": {"formula": "MgAu", "space_group": "Pm-3m", "lattice_lengths_A": [3.253, 3.253, 3.253], "face": "(100)", "cells_in_the_ending": 1, "outer_planes_before_relaxing": "Au, Mg at 1.6 Å", "on_the_relaxed_bare_face": "each element's outermost atom lies at a depth of 0.0 Å for Au and 1.1 Å for Mg", "note": "The lattice lengths are the unstrained crystal's, and the bare levels the strained film's.", "bare_work_function_eV": 4.8}, "fit": "9 cells of MgAu(100) on 5 of CoSi(100), with [001] along [012], in 95.7 Å² and 192 atoms; the film is strained by +0.2% and +0.2% in the plane and −0.2% along its normal", "values": {"work_of_separation_J_per_m2": 2.34, "shortest_distance_across_A": 2.37, "contact_potential_eV": 0.19}, "standard_errors": {"work_of_separation_J_per_m2": 0.07, "contact_potential_eV": 0.66, "shortest_distance_across_A": 0.05}, "definitions": {"work_of_separation_J_per_m2": "The energy to part the interface into two relaxed slabs, with the film still strained.", "shortest_distance_across_A": "The shortest distance between an atom of the substrate and one of the film.", "contact_potential_eV": "The film's work function less the substrate's, on the bare faces that join.", "standard_errors": "Rough allowances for tied endings, a field in a slab, charge in r²SCAN's bands or a semimetal's gap on the k-mesh. They aren't statistical, and leave out the method's own error."}, "search": ["the learned potential PET-MAD, with D3's dispersion, relaxed 32 placings of 2 pairs of endings, and has a work of separation of 2.53 J/m² for this one", "CoSi ends, before relaxing and in one cell of its face, in CoSi, CoSi at 0.9 Å, CoSi at 2.2 Å", "MgAu ends, before relaxing and in one cell of its face, in Au, Mg at 1.6 Å"], "other_endings": ["in the same DFT with MgAu ending in Mg, Au at 1.6 Å, which ranks 0.14 J/m² behind: contact potential −1.12 eV and work of separation 2.19 J/m², with a bare work function of 3.49 eV for MgAu and Mg–Co nearest across (its joined cell's furthest atom, of Mg, moved 1.13 Å)", "another pair of endings ties with the first, in this ranking or in the potential's alone, so its values could have come first"], "bonding": "shortest distance across 2.37 Å (Au–Si, the film's atom first); contacts within 1.17 times their covalent radii and 0.7 Å of both atoms' shortest: Au–Si 10.4 per nm² at 2.37–2.83 Å, Au–Co 15.7 per nm² at 2.44–2.99 Å", "structure": {"cell_A": [[4.376, 8.752, 0.0], [-8.752, 4.376, 0.0], [0.0, 0.0, 38.4]], "symbols": "Co Si Si Co Co Si Si Co Co Si Si Co Co Si Si Co Co Si Si Co Co Si Si Co Co Si Si Co Co Si Si Co Co Si Si Co Co Si Si Co Co Si Si Co Co Si Si Co Co Si Si Co Co Si Si Co Co Si Si Co Co Si Si Co Co Si Si Co Co Si Si Co Co Si Si Co Co Si Si Co Co Si Si Co Co Si Si Co Co Si Si Co Co Si Si Co Co Si Si Co Co Si Si Co Co Si Si Co Co Si Si Co Co Si Si Co Co Si Si Co Mg Au Mg Au Mg Au Mg Au Mg Au Mg Au Mg Au Mg Au Mg Au Mg Au Mg Au Mg Au Mg Au Mg Au Mg Au Mg Au Mg Au Mg Au Mg Au Mg Au Mg Au Mg Au Mg Au Mg Au Mg Au Mg Au Mg Au Mg Au Mg Au Mg Au Mg Au Mg Au Mg Au Mg Au Mg Au Mg Au", "substrate_atoms": 120, "positions_from_the_learned_potential_A": [[-3.9, 6.13, 6.91], [-1.71, 6.94, 6.85], [-3.96, 8.32, 7.49], [-1.73, 4.79, 7.72], [-2.64, 7.03, 9.0], [-0.41, 6.15, 8.99], [-2.61, 4.78, 9.8], [-0.46, 8.28, 9.88], [-3.92, 6.1, 11.13], [-1.78, 6.97, 11.18], [-3.97, 8.34, 11.99], [-1.73, 4.83, 12.04], [-2.64, 7.02, 13.31], [-0.41, 6.15, 13.36], [-2.59, 4.78, 14.17], [-0.46, 8.29, 14.21], [-3.91, 6.09, 15.47], [-1.77, 6.97, 15.54], [-3.98, 8.32, 16.35], [-1.73, 4.83, 16.36], [-2.65, 6.99, 17.63], [-0.45, 6.14, 17.84], [-2.56, 4.73, 18.54], [-0.54, 8.34, 18.49], [-3.9, 10.51, 6.91], [-1.71, 11.31, 6.85], [-3.96, 12.69, 7.49], [-1.73, 9.17, 7.72], [-2.64, 11.4, 9.0], [-0.41, 10.52, 8.99], [-2.61, 9.16, 9.8], [-4.84, 3.9, 9.88], [-3.92, 10.47, 11.13], [-1.78, 11.34, 11.18], [-3.97, 12.72, 11.99], [-1.73, 9.21, 12.04], [-2.64, 11.4, 13.31], [-0.41, 10.53, 13.36], [-2.6, 9.16, 14.17], [-4.82, 3.91, 14.22], [-3.91, 10.47, 15.47], [-1.77, 11.36, 15.54], [-3.99, 12.72, 16.37], [-1.73, 9.23, 16.36], [-2.65, 11.42, 17.62], [-0.4, 10.55, 17.81], [-2.71, 9.23, 18.39], [-4.83, 4.01, 18.51], [0.47, 1.76, 6.91], [-6.08, 6.94, 6.85], [0.42, 3.94, 7.49], [-6.11, 4.79, 7.72], [-7.01, 7.03, 9.0], [-4.78, 6.15, 8.99], [-6.98, 4.78, 9.8], [-4.84, 8.28, 9.88], [0.46, 1.72, 11.13], [-6.16, 6.97, 11.18], [0.41, 3.97, 11.99], [-6.11, 4.83, 12.04], [-7.02, 7.02, 13.31], [-4.79, 6.15, 13.36], [-6.97, 4.78, 14.17], [-4.83, 8.29, 14.22], [0.46, 1.71, 15.46], [-6.15, 6.97, 15.53], [0.42, 3.96, 16.33], [-6.11, 4.84, 16.36], [-7.03, 6.98, 17.61], [-4.81, 6.16, 17.75], [-7.02, 4.82, 18.55], [-4.83, 8.31, 18.52], [0.47, 6.13, 6.91], [2.67, 6.94, 6.85], [0.42, 8.32, 7.49], [-6.11, 9.17, 7.72], [1.74, 7.03, 9.0], [-4.78, 10.52, 8.99], [1.77, 4.78, 9.8], [3.92, 8.28, 9.88], [0.46, 6.1, 11.13], [2.6, 6.97, 11.18], [0.41, 8.34, 11.99], [-6.11, 9.21, 12.04], [1.73, 7.02, 13.31], [-4.79, 10.53, 13.36], [1.78, 4.78, 14.17], [3.92, 8.28, 14.22], [0.46, 6.09, 15.47], [2.6, 6.97, 15.54], [0.38, 8.33, 16.35], [-6.1, 9.22, 16.39], [1.7, 6.98, 17.63], [-4.8, 10.53, 17.8], [1.71, 4.77, 18.53], [3.85, 8.31, 18.48], [0.47, 10.51, 6.91], [-1.71, 2.56, 6.85], [-3.96, 3.94, 7.49], [2.64, 9.17, 7.72], [-2.64, 2.65, 9.0], [-0.41, 1.77, 8.99], [1.77, 9.16, 9.8], [-0.46, 3.9, 9.88], [0.46, 10.47, 11.13], [-1.78, 2.59, 11.18], [-3.97, 3.97, 11.99], [2.64, 9.21, 12.04], [-2.64, 2.64, 13.31], [-0.41, 1.78, 13.36], [1.78, 9.16, 14.17], [-0.46, 3.91, 14.22], [0.46, 10.47, 15.47], [-1.77, 2.59, 15.54], [-3.96, 3.97, 16.38], [2.62, 9.21, 16.37], [-2.64, 2.61, 17.65], [-0.41, 1.74, 17.78], [1.61, 9.08, 18.49], [-0.43, 3.91, 18.43], [2.83, 7.85, 31.55], [-8.11, 4.2, 30.09], [2.83, 7.85, 28.4], [-8.11, 4.2, 26.8], [2.81, 7.96, 25.14], [-8.01, 4.15, 23.63], [2.74, 7.95, 21.98], [-8.1, 4.1, 20.72], [-0.09, 2.02, 31.55], [-6.65, 7.12, 30.09], [-0.08, 2.02, 28.4], [-6.65, 7.12, 26.8], [-0.14, 1.99, 25.18], [-6.59, 7.11, 23.73], [0.11, 1.99, 22.16], [-6.74, 7.22, 20.3], [1.37, 4.93, 31.55], [-5.19, 10.04, 30.09], [1.38, 4.93, 28.4], [-5.19, 10.04, 26.8], [1.31, 4.94, 25.21], [-5.27, 10.1, 23.73], [1.45, 4.95, 22.09], [-5.28, 10.3, 20.34], [-3.0, 10.77, 31.55], [-5.19, 2.75, 30.09], [-3.0, 10.77, 28.4], [-5.19, 2.75, 26.8], [-2.94, 10.74, 25.18], [-5.13, 2.76, 23.32], [-3.15, 10.65, 22.14], [-1.35, 11.06, 20.19], [-5.92, 4.93, 31.55], [-3.73, 5.66, 30.09], [-5.92, 4.93, 28.4], [-3.73, 5.66, 26.8], [-5.86, 4.88, 25.16], [-3.74, 5.54, 23.42], [-5.87, 5.01, 21.79], [-3.86, 6.06, 20.18], [-4.46, 7.85, 31.55], [-2.27, 8.58, 30.09], [-4.46, 7.85, 28.4], [-2.27, 8.58, 26.8], [-4.38, 7.84, 25.16], [-2.15, 8.53, 23.56], [-4.65, 7.93, 22.02], [-2.46, 8.47, 20.63], [-0.09, 9.31, 31.55], [-2.27, 1.29, 30.09], [-0.08, 9.31, 28.4], [-2.27, 1.29, 26.8], [-0.03, 9.39, 25.1], [-2.43, 1.55, 23.19], [0.0, 9.2, 21.57], [-1.69, 1.56, 20.23], [-3.0, 3.48, 31.55], [-0.81, 4.2, 30.09], [-3.0, 3.48, 28.4], [-0.81, 4.2, 26.8], [-3.06, 3.45, 25.16], [-0.91, 4.2, 23.67], [-3.39, 3.5, 21.2], [-0.75, 4.14, 20.86], [-1.54, 6.39, 31.55], [0.65, 7.12, 30.09], [-1.54, 6.39, 28.4], [0.65, 7.12, 26.8], [-1.57, 6.39, 25.18], [0.61, 7.19, 23.56], [-1.54, 6.37, 21.95], [0.69, 6.85, 20.27]], "relaxed_positions_A": [[-3.9, 6.13, 6.91], [-1.71, 6.94, 6.85], [-3.96, 8.32, 7.49], [-1.73, 4.79, 7.72], [-2.64, 7.03, 9.0], [-0.41, 6.15, 8.99], [-2.61, 4.78, 9.8], [-0.46, 8.28, 9.88], [-3.92, 6.1, 11.13], [-1.78, 6.97, 11.18], [-3.97, 8.34, 11.99], [-1.73, 4.83, 12.04], [-2.64, 7.02, 13.31], [-0.41, 6.15, 13.36], [-2.6, 4.78, 14.17], [-0.45, 8.29, 14.21], [-3.91, 6.09, 15.49], [-1.76, 6.96, 15.54], [-3.98, 8.32, 16.37], [-1.74, 4.83, 16.38], [-2.63, 6.99, 17.64], [-0.44, 6.13, 17.85], [-2.58, 4.73, 18.55], [-0.56, 8.33, 18.51], [-3.9, 10.51, 6.91], [-1.71, 11.31, 6.85], [-3.96, 12.69, 7.49], [-1.73, 9.17, 7.72], [-2.64, 11.4, 9.0], [-0.41, 10.52, 8.99], [-2.61, 9.16, 9.8], [-4.84, 3.9, 9.88], [-3.92, 10.47, 11.13], [-1.78, 11.34, 11.18], [-3.97, 12.72, 11.99], [-1.73, 9.21, 12.04], [-2.64, 11.4, 13.31], [-0.41, 10.53, 13.36], [-2.6, 9.16, 14.17], [-4.83, 3.92, 14.23], [-3.91, 10.47, 15.5], [-1.76, 11.35, 15.56], [-3.99, 12.71, 16.39], [-1.72, 9.22, 16.38], [-2.64, 11.41, 17.67], [-0.41, 10.55, 17.87], [-2.71, 9.22, 18.41], [-4.84, 4.03, 18.54], [0.47, 1.76, 6.91], [-6.08, 6.94, 6.85], [0.42, 3.94, 7.49], [-6.11, 4.79, 7.72], [-7.01, 7.03, 9.0], [-4.78, 6.15, 8.99], [-6.98, 4.78, 9.8], [-4.84, 8.28, 9.88], [0.46, 1.72, 11.13], [-6.16, 6.97, 11.18], [0.41, 3.97, 11.99], [-6.11, 4.83, 12.04], [-7.02, 7.02, 13.31], [-4.79, 6.15, 13.36], [-6.97, 4.78, 14.17], [-4.83, 8.29, 14.22], [0.46, 1.7, 15.49], [-6.15, 6.96, 15.54], [0.42, 3.96, 16.34], [-6.12, 4.83, 16.4], [-7.04, 6.99, 17.64], [-4.8, 6.17, 17.75], [-7.05, 4.83, 18.56], [-4.82, 8.3, 18.57], [0.47, 6.13, 6.91], [2.67, 6.94, 6.85], [0.42, 8.32, 7.49], [-6.11, 9.17, 7.72], [1.74, 7.03, 9.0], [-4.78, 10.52, 8.99], [1.77, 4.78, 9.8], [3.92, 8.28, 9.88], [0.46, 6.1, 11.13], [2.6, 6.97, 11.18], [0.41, 8.34, 11.99], [-6.11, 9.21, 12.04], [1.73, 7.02, 13.31], [-4.79, 10.53, 13.36], [1.78, 4.78, 14.17], [3.91, 8.29, 14.23], [0.46, 6.09, 15.5], [2.6, 6.96, 15.56], [0.39, 8.32, 16.37], [-6.1, 9.2, 16.42], [1.7, 6.97, 17.68], [-4.79, 10.52, 17.83], [1.7, 4.77, 18.56], [3.82, 8.31, 18.52], [0.47, 10.51, 6.91], [-1.71, 2.56, 6.85], [-3.96, 3.94, 7.49], [2.64, 9.17, 7.72], [-2.64, 2.65, 9.0], [-0.41, 1.77, 8.99], [1.77, 9.16, 9.8], [-0.46, 3.9, 9.88], [0.46, 10.47, 11.13], [-1.78, 2.59, 11.18], [-3.97, 3.97, 11.99], [2.64, 9.21, 12.04], [-2.64, 2.64, 13.31], [-0.41, 1.78, 13.36], [1.78, 9.16, 14.17], [-0.45, 3.91, 14.22], [0.47, 10.47, 15.5], [-1.77, 2.59, 15.56], [-3.96, 3.97, 16.4], [2.61, 9.2, 16.41], [-2.65, 2.6, 17.69], [-0.41, 1.73, 17.81], [1.6, 9.09, 18.52], [-0.46, 3.91, 18.44], [2.8, 7.87, 31.58], [-8.14, 4.23, 30.12], [2.8, 7.87, 28.43], [-8.14, 4.23, 26.83], [2.78, 7.96, 25.18], [-8.07, 4.17, 23.66], [2.72, 7.94, 22.02], [-8.13, 4.11, 20.75], [-0.12, 2.04, 31.58], [-6.68, 7.14, 30.12], [-0.12, 2.04, 28.43], [-6.68, 7.14, 26.83], [-0.15, 2.02, 25.21], [-6.6, 7.14, 23.73], [0.09, 2.01, 22.19], [-6.75, 7.23, 20.33], [1.34, 4.96, 31.58], [-5.22, 10.06, 30.12], [1.34, 4.96, 28.43], [-5.22, 10.06, 26.83], [1.28, 4.96, 25.23], [-5.28, 10.09, 23.76], [1.42, 4.98, 22.12], [-5.32, 10.27, 20.38], [-3.03, 10.79, 31.58], [-5.22, 2.77, 30.12], [-3.03, 10.79, 28.43], [-5.22, 2.77, 26.83], [-2.98, 10.76, 25.23], [-5.16, 2.77, 23.42], [-3.16, 10.69, 22.18], [-1.31, 11.16, 20.29], [-5.95, 4.96, 31.58], [-3.76, 5.68, 30.12], [-5.95, 4.96, 28.43], [-3.76, 5.68, 26.83], [-5.92, 4.91, 25.19], [-3.77, 5.61, 23.51], [-5.89, 5.01, 21.83], [-3.87, 6.08, 20.2], [-4.49, 7.87, 31.58], [-2.3, 8.6, 30.12], [-4.49, 7.87, 28.43], [-2.3, 8.6, 26.83], [-4.42, 7.86, 25.21], [-2.23, 8.53, 23.6], [-4.65, 7.96, 22.02], [-2.46, 8.55, 20.67], [-0.12, 9.33, 31.58], [-2.3, 1.31, 30.12], [-0.12, 9.33, 28.43], [-2.3, 1.31, 26.83], [-0.09, 9.38, 25.15], [-2.4, 1.5, 23.36], [-0.02, 9.25, 21.68], [-1.81, 1.55, 20.34], [-3.03, 3.5, 31.58], [-0.85, 4.23, 30.12], [-3.03, 3.5, 28.43], [-0.84, 4.23, 26.83], [-3.06, 3.49, 25.19], [-0.93, 4.22, 23.65], [-3.33, 3.55, 21.43], [-0.75, 4.15, 20.85], [-1.58, 6.41, 31.58], [0.61, 7.14, 30.12], [-1.57, 6.41, 28.43], [0.61, 7.14, 26.83], [-1.59, 6.4, 25.22], [0.58, 7.21, 23.59], [-1.58, 6.39, 21.96], [0.67, 6.94, 20.33]], "largest_force_eV_per_A": 0.031}, "run_times": ["structure search with the learned potential PET-MAD and D3 (192 atoms): 345 s on 16 vCPUs (AMD EPYC).", "r²SCAN+rVV10 relaxation of a slab in our DFT code, 5 runs (72 to 192 atoms): 33 to 619 s each on 16 vCPUs (AMD EPYC).", "r²SCAN+rVV10 single point of a slab in our DFT code, 5 runs (72 to 192 atoms): 42 to 774 s each on 16 vCPUs (AMD EPYC, Intel Xeon)."]}